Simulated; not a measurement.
{"formula": "K2ScCrS4", "space_group": "P2/m", "property": "effective masses", "method": {"name": "r²SCAN without spin–orbit coupling or phonons, as the bare bands' conductivity masses, averaged over each edge's carriers at 300 K", "program": "The DFT code and BoltzTraP2 26.3.1", "known_error": "We have no test on magnets, whose masses depend strongly on the functional."}, "notes": ["A carrier's mass is the harmonic mean over directions.", "The distance to the next band is the least at one k-point, among the states within 0.1 eV of the edge.", "The moments are held in their order, which a real crystal may have lost at 300 K. Another order, even of nearly the same energy, can halve or double a heavy mass.", "The remaining notes are on the crystal's structure and ground state.", "r²SCAN can choose the wrong magnetic order, or give one to a crystal that really has none."], "caution": "The crystal's structure or ground state is in some doubt; see the notes after the results.", "values": {"electron_mass_mₑ": 1.3, "electron_masses_by_direction_mₑ": {"along b": 0.72, "at 20° from the normal to the bc plane": 1.3, "at 13° from [10−1]": 4.0}, "electron_density_of_states_mass_mₑ": 2.0, "effective_density_of_conduction_states_at_300_K_per_cm3": 7.3e+19, "distance_to_the_next_conduction_band_of_its_spin_eV": 0.23, "hole_mass_mₑ": 1.3, "hole_masses_by_direction_mₑ": {"along b": 0.94, "at 2° from a": 0.97, "at 2° from the normal to the ab plane": 6.2}, "hole_density_of_states_mass_mₑ": 2.0, "effective_density_of_valence_states_at_300_K_per_cm3": 6.8e+19, "distance_to_the_next_valence_band_of_its_spin_eV": 0.0}, "structure": {"cell": {"a": 6.451, "b": 3.739, "c": 7.528, "beta": 106.79}, "sites": [["K", "1a", 0, 0, 0], ["K", "1e", 0.5, 0.5, 0], ["Sc", "1f", 0, 0.5, 0.5], ["Cr", "1g", 0.5, 0, 0.5], ["S", "2m", 0.2418, 0, 0.6901], ["S", "2n", 0.2848, 0.5, 0.3172]], "relaxed_in": "r²SCAN", "starting_structure": "a calculated one from the Alexandria database"}, "ground_state": {"method": "r²SCAN", "program": "dft", "energy_above_hull_meV_per_atom": 26, "magnetic_order": "antiferromagnetic"}, "notes_on_the_results": {"notes": ["The magnetic cell is twice as large as the crystal's primitive cell. That folds the bands, so the next band can be the same one, brought from another wavevector.", "The remaining notes are on the crystal's structure and ground state.", "Without a U, the gap in r²SCAN of a compound with moments on an open d shell can be several times too narrow."]}, "run_times": {"this_property": ["r²SCAN single point with band energies, 7 runs (16 atoms, 120 k-points, spin-polarised): from 16 s (bands at 1 k-point) to 84 s (bands at 168 k-points) on 16 vCPUs, summing to 4.3 min.", "BoltzTraP2, band interpolation and Boltzmann transport (16 atoms, 14 bands, 716 irreducible k-points): 43 s on 4 vCPUs (AMD EPYC).", "Together these used 72 vCPU-minutes."]}}